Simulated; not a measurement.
{"property": "formation energy and charge levels of a defect in a 2D semiconductor or insulator", "host": "monolayer InSe (GaSe type)", "formula": "InSe", "defect": "Y on a site of Se", "symbol": "Y_Se", "series": ["Atoms on a site of Se, in monolayer InSe, with what is put in changing", "Monolayers with Y on the site of an anion, with the host changing"], "method": "Plane-wave PAW DFT in our DFT code, on a free-standing monolayer that repeats only in its plane, with no symmetry and no vibrations. r²SCAN+rVV10 made 90 rough relaxations in a cell of 36 sites at one k-point, from different sites, remade bonds, random moves and net spins, and from the lowest neutral shapes among 120 relaxations in a learned potential. The search had no starts from the learned potential PET-MAD. In 3,051 other cases its starts gave a neutral form over 0.1 eV (4% of a typical gap) below the other first starts' in 1.0%, and such a form of another defect in 2.4%. That test covered only neutral states. r²SCAN+rVV10 relaxed the lowest few at each charge in the main cell of 144 sites at Γ, and HSE06, which has no dispersion here, relaxed the lowest few of those, and each charge's shape at the next. r²SCAN+rVV10 also tried HSE06's lowest. rev-vdW-DF2 relaxed only r²SCAN+rVV10's lowest, or failing that HSE06's. Each of these three functionals has its own lattice, which is held. Forces were brought under 0.025 eV/Å. The charges from −2 to +2 were tried. The screened hybrid is a single point on HSE06's structure. It is r²SCAN with a share of exact exchange that follows the sheet's calculated screening, from 14% at short range to 100% at long range. Spin–orbit coupling is only in the values that name it, which are single points with any moment along the normal. Each listed charge's lowest state in the main cell was tested by our DFT code's search for lower electronic states. A charged cell is corrected to a lone defect by our own form of the dielectric-slab correction (after Komsa and others, Phys. Rev. X 4, 031044), with r²SCAN+rVV10's static polarisabilities and the far atoms' potentials.", "lab_check_and_known_error": "This kind missed its lab check for levels, sites and ionisation energies, and passed it for the type of doping. The levels were measured by tunnelling in Mo and W dichalcogenides on substrates, while these sheets are free, and are themselves uncertain by 0.1 to 0.35 eV. With spin–orbit shifts added, HSE06's one-electron levels missed 21 measured depths by 0.30 eV on average (14% of the gap, against a mark of 10%), mostly by being shallower, and ordered 87% of clearly different pairs rightly. Its charge transition levels missed 12 by 0.29 eV (15%), the screened hybrid's by 0.27 (14%), and both ordered only 55% rightly. HSE06 had the measured type of doping in 24 of 26 cases, and the site, shape or spin in 10 of 14, some of them measured on thicker crystals, and two hosts' ionisation energies missed by 3% on average. Before doubtful measurements were set aside those were 25 of 29, 10 of 15 and, for three hosts, 6%. No formation energy was checked against a measurement. In r²SCAN+rVV10, and mostly in Mo and W dichalcogenides, a cell about twice as large moved formation energies and levels by 0.02 eV on average (under 1% of the mean energy or gap), though a shallow carrier's can move by 0.2. In that functional VASP repeated 49 formation energies to 0.02 eV on average (0.7% of their mean size), and 99 levels to under 0.01 eV (0.3% of the gap). In 59 cases from across this kind, a search with three times the starts found an HSE06 state that was over 0.1 eV lower (4% of a typical gap) at 10 of 195 charges, by up to 0.85 eV, though at none in a Mo or W dichalcogenide.", "definitions": "A defect counts as named while its guests stay near their sites and no other atom leaves its own by most of a bond. Other defects of the same atoms, such as swaps, weren't searched in full. Charge transition levels are thermodynamic, between the lowest shapes and spins found at each charge, and include the weakly screened energy of charging a sheet in vacuum. Of the band gaps, only the screened hybrid's and G₀W₀'s have that energy too, so a level just beyond another method's edge (a negative depth) can be inside a free sheet's gap. The screened hybrid's depths can be a few tenths of an eV too large, as its gap is mostly wider than G₀W₀'s and lacks spin–orbit coupling. A substrate or a dielectric would narrow the gap, and make donors and acceptors shallower. A carrier spreads over the cell if its mean weight on the outer half of the atoms is over 60% of that on all. A charge that is only such a carrier isn't counted, and a method that doesn't hold a charge has no value for its levels. A defect that is positive at mid-gap acts as a donor, and one that is negative as an acceptor, while a neutral one may still be a deep trap. There two charges are given where a level lies within 0.1 eV, and a neutral defect's spread carrier counts as given up. The screening length is 2π times the in-plane polarisability. One-electron levels are Kohn–Sham eigenvalues above that method's valence band, aligned by the far atoms with no charge correction. They're among the ten bands on either side of the last filled one, less those that spread over the cell. Without spin or spin–orbit coupling each holds two electrons. HSE06's solid reservoirs have r²SCAN+rVV10's cells, which are scaled to its own minimum unless they hold layers, chains or molecules. In a limit that is rich in one of the host's elements, the monolayer sets the other's, and no further compound is considered. A method in which the monolayer is unstable against its elements has no such limits. Heights count from the bent sheet, and nearest atoms are in Å from the defect's middle, with z along the normal. Moments are Hirshfeld's. A small v is a vacancy.", "notes": ["In HSE06 and r²SCAN+rVV10 neutral Y_Se is metastable, since the same atoms are lower as another defect, which is described at the end. No barrier between them was calculated, and no other neutral value is of that form.", "At the charge +2 the atoms ended as another defect than HSE06's, or didn't settle, in r²SCAN+rVV10, rev-vdW-DF2 and r²SCAN+rVV10 with spin–orbit coupling, so those values are left out.", "At the charge +1 the atoms ended as another defect than HSE06's, or didn't settle, in rev-vdW-DF2, so those values are left out.", "At the charge -2, r²SCAN+rVV10 didn't hold a further electron at the defect.", "The charge +3 wasn't tried, and may be stable too.", "In HSE06 the charge +2 is stable over less than 0.15 eV, which is within the method's error."], "host_values": {"lattice_constants_Å": {"HSE06": [4.039], "r²SCAN+rVV10": [4.007], "rev-vdW-DF2": [4.049]}, "bonds_in_HSE06_Å": {"In–Se": [2.65], "In–In": [2.8]}, "band_gap_eV": {"HSE06": 2.27, "screened hybrid": 3.18, "r²SCAN+rVV10": 2.07, "rev-vdW-DF2": 1.46, "r²SCAN+rVV10 with spin–orbit coupling": 2.05, "G₀W₀ from r²SCAN, on HSE06's structure": 3.02}, "valence_band_from_the_vacuum_eV": {"HSE06": -6.43, "screened hybrid": -6.95, "r²SCAN+rVV10": -6.27, "rev-vdW-DF2": -6.16, "r²SCAN+rVV10 with spin–orbit coupling": -6.24}, "static_screening_length_in_r²SCAN+rVV10_Å": 40.1, "carriers_trapped_by_the_perfect_sheet": {"about": "In the same cells and methods, the sheet with no defect was searched for a pair of holes or of electrons that traps itself, from joined atoms and broken bonds, and in HSE06 for a single carrier, from a few distortions. A positive depth means that they are lower trapped than in the band, and a negative one that the state is metastable. No barrier to trapping was calculated, and none of this was checked against a measurement.", "states": [{"carriers": "a hole", "structure_in_HSE06": "No bond is made or broken. The largest moment is 0.09 μB, on Se.", "transition": "(+1/0)", "above_the_valence_band_eV": {"HSE06": -0.24, "screened hybrid": 0.2}}, {"carriers": "two holes", "structure_in_HSE06": "One In lies 1.09 Å outwards from a site of In, with 3 Se at 2.52 Å. One In lies 1.09 Å outwards from a site of In, with 3 Se at 2.52 Å. Those two sites are 2.80 Å apart, one above the other.", "transition": "(+2/0)", "above_the_valence_band_eV": {"HSE06": -0.41, "screened hybrid": -0.05, "r²SCAN+rVV10": -0.74}}]}, "formation_energy_eV_per_formula_unit": {"HSE06": -1.29, "r²SCAN+rVV10": -1.2, "rev-vdW-DF2": -0.89}}, "formation_energy_when_neutral_eV": {"caution": "Some of these results are doubtful; see the notes after them.", "from hcp Y and solid Se (P3_121)": {"HSE06": 2.73, "r²SCAN+rVV10": 2.61, "rev-vdW-DF2": 2.28}, "on the two limits": "They are lower bounds, since a guest's own compounds with the host's elements may form first, which can raise them by several eV.", "In-rich, with Y from hcp Y": {"HSE06": 1.44, "r²SCAN+rVV10": 1.41, "rev-vdW-DF2": 1.39}, "Se-rich, with Y from hcp Y": {"HSE06": 2.73, "r²SCAN+rVV10": 2.61, "rev-vdW-DF2": 2.28}, "notes_on_the_results": {"caution": ["At the charge 0 the same atoms were 1.2 eV lower as another defect, in HSE06, which isn't counted."]}}, "charge_with_the_Fermi_level_at_mid_gap": {"HSE06": "+1 or 0", "screened hybrid": "+1 or 0", "r²SCAN+rVV10": "0"}, "charges_stable_within_the_gap": {"HSE06": [2, 1, 0, -1], "screened hybrid": [2, 1, 0, -1]}, "charge_transition_levels": [{"transition": "(+2/+1)", "caution": "Some of these results are doubtful; see the notes after them.", "from_the_vacuum_eV": {"HSE06": -6.39, "screened hybrid": -6.5}, "above_the_valence_band_eV": {"HSE06": 0.05, "screened hybrid": 0.44}, "below_the_conduction_band_eV": {"HSE06": 2.22, "screened hybrid": 2.73}, "notes_on_the_results": {"caution": ["At the charge +2 the same atoms were 0.2 eV lower as another defect, in HSE06, which isn't counted. At the charge +1 the same atoms were 0.2 eV lower as another defect, in HSE06, which isn't counted."]}}, {"transition": "(+1/0)", "caution": "Some of these results are doubtful; see the notes after them.", "from_the_vacuum_eV": {"HSE06": -5.27, "screened hybrid": -5.38, "r²SCAN+rVV10": -5.35, "r²SCAN+rVV10 with spin–orbit coupling": -5.34}, "above_the_valence_band_eV": {"HSE06": 1.16, "screened hybrid": 1.57, "r²SCAN+rVV10": 0.92, "r²SCAN+rVV10 with spin–orbit coupling": 0.9}, "below_the_conduction_band_eV": {"HSE06": 1.11, "screened hybrid": 1.61, "r²SCAN+rVV10": 1.15, "r²SCAN+rVV10 with spin–orbit coupling": 1.15}, "notes_on_the_results": {"caution": ["At the charge +1 the same atoms were 0.2 eV lower as another defect, in HSE06, which isn't counted. At the charge 0 the same atoms were 1.2 eV lower as another defect, in HSE06, which isn't counted."]}}, {"transition": "(0/-1)", "caution": "Some of these results are doubtful; see the notes after them.", "from_the_vacuum_eV": {"HSE06": -4.51, "screened hybrid": -4.51, "r²SCAN+rVV10": -4.48, "rev-vdW-DF2": -4.74, "r²SCAN+rVV10 with spin–orbit coupling": -4.47}, "above_the_valence_band_eV": {"HSE06": 1.93, "screened hybrid": 2.44, "r²SCAN+rVV10": 1.79, "rev-vdW-DF2": 1.42, "r²SCAN+rVV10 with spin–orbit coupling": 1.77}, "below_the_conduction_band_eV": {"HSE06": 0.34, "screened hybrid": 0.74, "r²SCAN+rVV10": 0.28, "rev-vdW-DF2": 0.04, "r²SCAN+rVV10 with spin–orbit coupling": 0.28}, "notes_on_the_results": {"caution": ["At the charge 0 the same atoms were 1.2 eV lower as another defect, in HSE06, which isn't counted."]}}], "agreement_of_the_methods": "HSE06, r²SCAN+rVV10 and rev-vdW-DF2 agree on the sign of the formation energy from the elements, and span 0.45 eV, or 16% of the largest. HSE06, screened hybrid and r²SCAN+rVV10 agree on its charge at mid-gap, though a level lies close to there. From the vacuum, the 2 functionals' (+2/+1) levels span 0.11 eV, or 5% of HSE06's gap. From the vacuum, the 3 functionals' (+1/0) levels span 0.11 eV, or 5% of HSE06's gap. From the vacuum, the 4 functionals' (0/-1) levels span 0.26 eV, or 11% of HSE06's gap.", "states": [{"charge": 2, "method": "HSE06", "net_spin_μB": 1, "structure": "One Y lies 0.93 Å beyond the sheet's outer plane of atoms, with 3 Se at 2.71, 2.76 and 3.12 Å and 3 In at 2.98, 3.38 and 3.89 Å. A site of Se is empty, and around it In–In is 3.04, 3.81 and 4.00 Å, against 4.04 Å in the perfect sheet. Of the host's atoms, these have drawn together: In–In from 4.04 to 3.04 Å. Of the host's atoms, these have drawn apart: In–Se from 2.65 to 3.90 Å. The sheet bends by 0.3 Å across the cell.", "largest_moments_μB": ["Y 0.34", "In 0.24", "Se 0.06", "In 0.05", "In 0.05"], "Bader_charges_e": ["Y +1.72"], "one_electron_levels_in_the_gap_eV": {"HSE06": ["0.35: up, filled, 46% on In, 32% on Se, 22% on Y", "2.05: up, empty, 53% on In, 39% on Se, 8% on Y", "2.13: up, empty, 40% on In, 35% on Se, 25% on Y", "0.09: down, filled, 52% on Se, 43% on In, 5% on Y", "1.34: down, empty, 50% on In, 28% on Se, 22% on Y", "2.06: down, empty, 54% on In, 40% on Se, 6% on Y", "2.18: down, empty, 40% on In, 35% on Se, 25% on Y"]}, "charge_correction_eV": 2.89, "nearest_atoms": ["Y -0.82 0.07 3.32", "In 1.12 -1.77 1.26", "In 2.66 0.84 1.29", "Se -3.35 0.15 2.35", "Se -0.93 -2.64 2.81", "In -1.26 1.12 0.56", "Se -1.13 3.05 2.45", "Se 2.76 3.21 2.53", "In -3.16 -2.32 1.33", "Se 2.82 -3.43 2.53", "Se 4.82 -0.07 2.55"]}, {"charge": 1, "method": "HSE06", "net_spin_μB": 0, "structure": "One Y lies 0.69 Å beyond the sheet's outer plane of atoms, with 2 Se at 2.72 Å and 4 In at 3.04 (×2), 3.68 and 3.83 Å. A site of Se is empty, and around it In–In is 3.21 (×2) and 4.16 Å, against 4.04 Å in the perfect sheet. Of the host's atoms, these have drawn together: In–In from 4.04 to 3.21 Å and In–In from 4.04 to 3.22 Å. The sheet bends by 0.1 Å across the cell.", "Bader_charges_e": ["Y +1.67"], "one_electron_levels_in_the_gap_eV": {"HSE06": ["0.12: filled, 55% on Se, 40% on In, 5% on Y", "0.61: filled, 48% on In, 32% on Se, 21% on Y", "1.81: empty, 42% on In, 32% on Y, 26% on Se"], "r²SCAN+rVV10 with spin–orbit coupling": ["0.11 (×2): filled", "0.55 (×2): filled", "1.42 (×2): empty"]}, "charge_correction_eV": 0.78, "nearest_atoms": ["Y 0.68 -0.40 3.22", "In -2.22 1.29 1.38", "In 0.93 1.87 1.20", "In -1.15 -1.74 1.20", "Se 1.19 -2.96 2.49", "Se 3.16 0.45 2.48", "In 3.37 -1.94 1.24", "Se -4.50 0.35 2.57", "Se -2.56 3.73 2.57"], "next_states_found": [{"higher_by_eV": {"HSE06": 0.44}, "net_spin_μB": 2, "structure": "One Y lies 0.83 Å outwards and 1.29 Å sideways from a site of Se, with 2 Se at 2.85 Å and 3 In at 2.92 and 3.32 (×2) Å. Around a taken site of Se, In–In has closed from 4.04 to 3.36 Å. The sheet bends by 0.3 Å across the cell."}]}, {"charge": 0, "method": "HSE06", "net_spin_μB": 1, "structure": "One Y lies 0.66 Å beyond the sheet's outer plane of atoms, in a hollow, with 2 Se at 2.81 Å and 4 In at 2.99 (×2), 3.38 and 3.73 Å. A site of Se is empty, and around it In–In is 3.19 (×2) and 4.07 Å, against 4.04 Å in the perfect sheet. Of the host's atoms, these have drawn together: In–In from 4.04 to 3.18 Å and In–In from 4.04 to 3.19 Å. The sheet bends by 0.2 Å across the cell.", "largest_moments_μB": ["Y 0.40", "In 0.14", "In 0.08", "In 0.08"], "Bader_charges_e": ["Y +1.55"], "one_electron_levels_in_the_gap_eV": {"HSE06": ["0.06: up, filled, 66% on Se, 34% on In", "0.27: up, filled, 55% on Se, 40% on In", "0.76: up, filled, 49% on In, 31% on Se, 20% on Y", "1.12: up, filled, 42% on In, 32% on Y, 25% on Se", "0.07: down, filled, 66% on Se, 34% on In", "0.36: down, filled, 50% on Se, 45% on In, 5% on Y", "0.90: down, filled, 51% on In, 31% on Se, 18% on Y", "2.01: down, empty, 50% on In, 30% on Se, 21% on Y"], "r²SCAN+rVV10 with spin–orbit coupling": ["0.06 (×2): filled", "0.27: filled", "0.35: filled", "0.74: filled", "0.85: filled", "1.02: filled", "1.71: empty"]}, "nearest_atoms": ["Y 0.62 -0.36 3.18", "In -2.00 1.16 1.69", "In -0.96 -1.80 1.09", "In 1.07 1.73 1.10", "Se 1.31 -3.01 2.59", "Se 3.26 0.37 2.58", "In 3.40 -1.96 1.28", "Se -4.51 0.31 2.63", "Se -2.52 3.75 2.63"], "next_states_found": [{"higher_by_eV": {"HSE06": 0.12}, "net_spin_μB": 1, "structure": "One Y lies 0.76 Å beyond the sheet's outer plane of atoms, in a hollow, with 2 Se at 2.82 Å and 3 In at 2.82 and 3.31 (×2) Å. A site of Se is empty, and around it In–In is 3.21 and 3.54 (×2) Å, against 4.04 Å in the perfect sheet. Of the host's atoms, these have drawn together: In–In from 4.04 to 3.21 Å. Of the host's atoms, these have drawn apart: In–Se from 2.65 to 3.16 Å (×2). The sheet bends by 0.2 Å across the cell."}]}, {"charge": -1, "method": "HSE06", "net_spin_μB": 0, "structure": "One In lies 0.79 Å outwards and 0.76 Å sideways from a site of In, with 2 Se at 2.84 Å, 3 In at 3.13 and 3.28 (×2) Å and 1 Y at 3.20 Å. One Y lies 0.71 Å beyond the sheet's outer plane of atoms, in a hollow, with 2 Se at 2.85 Å and 4 In at 2.95 (×2), 3.20 and 3.74 Å. A site of Se is empty, and around it In–In is 3.75 Å, against 4.04 Å in the perfect sheet. Those two sites are 2.65 Å apart. The sheet bends by 0.2 Å across the cell.", "Bader_charges_e": ["In +0.27", "Y +1.55"], "one_electron_levels_in_the_gap_eV": {"HSE06": ["0.16: filled, 65% on Se, 35% on In", "0.54: filled, 50% on Se, 46% on In", "1.09: filled, 50% on In, 31% on Se, 20% on Y", "1.18: filled, 51% on In, 29% on Se, 20% on Y"], "r²SCAN+rVV10 with spin–orbit coupling": ["0.05 (×2): filled", "0.16 (×2): filled", "0.52 (×2): filled", "1.07 (×2): filled", "1.15 (×2): filled"]}, "charge_correction_eV": 0.6, "nearest_atoms": ["In -1.32 0.76 2.19", "Y 1.29 -0.75 3.25", "In -1.73 1.00 -0.91", "In 1.73 1.17 1.05", "In -0.14 -2.08 1.05", "Se -1.91 3.49 2.73", "Se -3.98 -0.09 2.72", "Se 2.07 -3.43 2.69", "Se 4.00 -0.08 2.69", "In 4.07 -2.35 1.31", "In -5.95 1.12 1.51", "In -3.95 4.59 1.51", "Se -1.93 -3.54 2.54", "Se 2.10 3.44 2.54", "In 0.04 4.64 1.41", "In -4.00 -2.35 1.41"], "next_states_found": [{"higher_by_eV": {"HSE06": 0.03}, "net_spin_μB": 0, "structure": "One Y lies 0.75 Å beyond the sheet's outer plane of atoms, with 3 In at 2.80, 3.17 and 3.25 Å and 2 Se at 2.83 and 2.85 Å. A site of Se is empty, and around it In–In is 3.26, 3.35 and 3.38 Å, against 4.04 Å in the perfect sheet. Of the host's atoms, these have drawn together: In–In from 4.04 to 3.26 Å. Of the host's atoms, these have drawn apart: In–Se from 2.65 to 3.33 Å and In–Se from 2.65 to 3.52 Å. The sheet bends by 0.2 Å across the cell."}]}], "lowest_neutral_shapes_of_the_search": [{"method": "r²SCAN+rVV10, roughly, in the small cell", "above_the_lowest_eV": 0.0, "net_spin_μB": 1, "structure": "One Y lies 0.72 Å beyond the sheet's outer plane of atoms, with 2 Se at 2.77 and 2.84 Å and 4 In at 3.00 (×2), 3.33 and 3.73 Å. A site of Se is empty, and around it In–In is 3.10, 3.13 and 3.99 Å, against 4.01 Å in the perfect sheet. Of the host's atoms, these have drawn together: In–In from 4.01 to 3.10 Å and In–In from 4.01 to 3.13 Å."}, {"method": "r²SCAN+rVV10, roughly, in the small cell", "above_the_lowest_eV": 0.14, "net_spin_μB": 1, "structure": "One Y lies 0.70 Å beyond the sheet's outer plane of atoms, in a hollow, with 2 Se at 2.75 and 2.91 Å and 3 In at 2.87, 3.18 and 3.33 Å. A site of Se is empty, and around it In–In is 3.10, 3.21 and 3.71 Å, against 4.01 Å in the perfect sheet. Of the host's atoms, these have drawn together: In–In from 4.01 to 3.10 Å and In–In from 4.01 to 3.21 Å. Of the host's atoms, these have drawn apart: In–Se from 2.64 to 3.61 Å."}], "the_same_neutral_atoms_as_another_defect": {"lower_by_eV": {"HSE06": 1.16, "r²SCAN+rVV10": 1.07}, "method": "HSE06", "net_spin_μB": 1, "structure": "One In lies 1.53 Å beyond the sheet's outer plane of atoms, with 2 Se at 3.08 Å, 2 In at 3.40 Å and 1 Y at 4.10 Å. One Y lies 0.54 Å outwards and 0.47 Å sideways from a site of In, with 2 Se at 2.74 Å and 3 In at 3.14 and 3.35 (×2) Å. A site of Se is empty, and around it In–In is 3.58 Å, against 4.04 Å in the perfect sheet. Those two sites are 2.64 Å apart."}, "run_times": ["r²SCAN+rVV10 single point in our DFT code (36 atoms): 12 s on 4 vCPUs (AMD EPYC).", "r²SCAN+rVV10 rough relaxations of the search, up to eight in turn, in our DFT code, 20 runs (36 atoms): 141 to 2,618 s each on 4 vCPUs (AMD EPYC 9755).", "relaxations with a learned potential, and not DFT (36 atoms): 3 s on one shared H100.", "r²SCAN+rVV10 single point in our DFT code, 6 runs (144 atoms): 79 to 410 s each on 16 vCPUs (AMD EPYC, AMD EPYC 9755).", "r²SCAN+rVV10 relaxation in our DFT code, 16 runs (144 atoms): 255 to 1,785 s each on 16 vCPUs (AMD EPYC 9755, Intel Xeon 6975P-C).", "HSE06 single point in our DFT code (144 atoms): 15 s on one H200.", "HSE06 relaxation in our DFT code, 22 runs (144 atoms): 17 to 83 s each on one H100.", "r²SCAN+rVV10 relaxation in our DFT code, in which at least one calculation stopped for want of memory (144 atoms): 630 s on 16 vCPUs (AMD EPYC 9755).", "r²SCAN+rVV10 relaxation in our DFT code (144 atoms): 27 s on one H100.", "r²SCAN+rVV10 search for a lower electronic state in our DFT code, 6 runs (144 atoms): 785 to 1,101 s each on 16 vCPUs (AMD EPYC 9755).", "HSE06 search for a lower electronic state in our DFT code, 6 runs (144 atoms): 47 to 64 s each on one H100.", "screened hybrid single point in our DFT code (144 atoms): 53 s on one H200.", "screened hybrid single point with a search for a lower electronic state in our DFT code, 4 runs (144 atoms): 84 to 205 s each on one H100.", "rev-vdW-DF2 single point in our DFT code (144 atoms): 48 s on 16 vCPUs (AMD EPYC).", "rev-vdW-DF2 relaxation with a search for a lower electronic state in our DFT code, 4 runs (144 atoms): 228 to 655 s each on 16 vCPUs (AMD EPYC 9755, Intel Xeon 6975P-C).", "r²SCAN+rVV10 spin–orbit single point in our DFT code (144 atoms): 18 s on one H200.", "r²SCAN+rVV10 spin–orbit single point with a search for a lower electronic state in our DFT code, 4 runs (144 atoms): 27 to 54 s each on one H100."]}